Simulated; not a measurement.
{"formula": "C39H31NO4S", "space_group": "P1", "property": "Bader charges", "method": {"name": "r²SCAN+rVV10, with Bader's analysis of the density", "program": "our DFT code", "known_error": "In our tests on over 100 crystals, our DFT code's and VASP's mean charges of an element differed by 0.01 e in the median, and by about 0.3 e at most, in perchlorates, where our DFT code's match a calculation with all the electrons."}, "notes": ["Sites are numbered by element in the order of the structure's list, and are given only where an element's atoms differ by 0.05 e or more.", "A Bader charge is not an oxidation state: in a salt it's usually smaller, and in an alloy it also counts how the atoms share the space.", "Our own script averages the atoms' charges, and gives any maximum of the density on a bond between two like atoms of a non-metal or metalloid to those atoms.", "The remaining notes are on the crystal's structure and ground state.", "In a crystal of molecules, the gap in r²SCAN+rVV10 was typically 35 to 45% narrower than by G₀W₀ in our tests."], "structure": {"cell": {"a": 9.402, "b": 10.062, "c": 10.055, "alpha": 114.54, "beta": 115.58, "gamma": 94.39}, "sites": [["C", "1a", 0, 0, 0], ["C", "1a", 0.0071, 0.9284, 0.5964], ["C", "1a", 0.0258, 0.2177, 0.868], ["C", "1a", 0.0703, 0.5383, 0.4479], ["C", "1a", 0.0547, 0.3381, 0.8434], ["C", "1a", 0.0944, 0.6913, 0.5531], ["C", "1a", 0.1646, 0.1447, 0.8811], ["C", "1a", 0.2022, 0.3497, 0.8292], ["C", "1a", 0.2092, 0.929, 0.338], ["C", "1a", 0.2693, 0.8121, 0.3557], ["C", "1a", 0.2667, 0.2323, 0.844], ["C", "1a", 0.2682, 0.1657, 0.0613], ["C", "1a", 0.2749, 0.4504, 0.7985], ["C", "1a", 0.3159, 0.0559, 0.3684], ["C", "1a", 0.3706, 0.9312, 0.0215], ["C", "1a", 0.3989, 0.209, 0.8208], ["C", "1a", 0.4033, 0.0893, 0.0827], ["C", "1a", 0.4092, 0.4284, 0.7766], ["C", "1a", 0.4348, 0.8208, 0.4055], ["C", "1a", 0.4695, 0.3086, 0.7858], ["C", "1a", 0.4825, 0.0693, 0.4234], ["C", "1a", 0.4968, 0.6906, 0.4161], ["C", "1a", 0.5, 0.8682, 0.0534], ["C", "1a", 0.541, 0.9521, 0.4423], ["C", "1a", 0.568, 0.1823, 0.1775], ["C", "1a", 0.6636, 0.9624, 0.1485], ["C", "1a", 0.6977, 0.1199, 0.211], ["C", "1a", 0.7501, 0.6219, 0.7662], ["C", "1a", 0.793, 0.5411, 0.6461], ["C", "1a", 0.8116, 0.525, 0.23], ["C", "1a", 0.8074, 0.61, 0.9122], ["C", "1a", 0.8378, 0.6791, 0.3327], ["C", "1a", 0.861, 0.0492, 0.9077], ["C", "1a", 0.8792, 0.1531, 0.8603], ["C", "1a", 0.8933, 0.4496, 0.6724], ["C", "1a", 0.9292, 0.4553, 0.2865], ["C", "1a", 0.9059, 0.5169, 0.9378], ["C", "1a", 0.95, 0.4358, 0.8184], ["C", "1a", 0.9793, 0.7624, 0.4947], ["H", "1a", 0.0137, 0.9001, 0.9114], ["H", "1a", 0.0819, 0.9237, 0.3043], ["H", "1a", 0.1607, 0.4828, 0.4899], ["H", "1a", 0.2048, 0.7577, 0.6782], ["H", "1a", 0.1867, 0.7129, 0.3315], ["H", "1a", 0.2249, 0.5413, 0.7874], ["H", "1a", 0.2441, 0.8569, 0.9525], ["H", "1a", 0.3291, 0.2896, 0.1441], ["H", "1a", 0.4293, 0.6266, 0.4472], ["H", "1a", 0.4459, 0.1153, 0.8269], ["H", "1a", 0.4652, 0.502, 0.7471], ["H", "1a", 0.4813, 0.6085, 0.2936], ["H", "1a", 0.4728, 0.7457, 0.0079], ["H", "1a", 0.5649, 0.17, 0.45], ["H", "1a", 0.5716, 0.2924, 0.7641], ["H", "1a", 0.5948, 0.3057, 0.2288], ["H", "1a", 0.629, 0.7326, 0.5103], ["H", "1a", 0.6707, 0.9627, 0.4839], ["H", "1a", 0.6716, 0.6933, 0.7456], ["H", "1a", 0.7013, 0.4596, 0.1046], ["H", "1a", 0.7479, 0.5484, 0.5311], ["H", "1a", 0.7658, 0.9155, 0.1798], ["H", "1a", 0.7498, 0.7366, 0.2901], ["H", "1a", 0.7403, 0.0014, 0.8858], ["H", "1a", 0.7732, 0.1893, 0.8053], ["H", "1a", 0.7738, 0.6719, 0.0061], ["H", "1a", 0.8254, 0.1926, 0.2876], ["H", "1a", 0.9122, 0.3365, 0.2041], ["H", "1a", 0.9258, 0.3857, 0.5784], ["H", "1a", 0.951, 0.5077, 0.0515], ["H", "1a", 0.9695, 0.9631, 0.0748], ["O", "1a", 0.0952, 0.1961, 0.3477], ["O", "1a", 0.107, 0.9808, 0.7643], ["O", "1a", 0.3685, 0.3318, 0.4076], ["O", "1a", 0.9489, 0.0069, 0.5367], ["N", "1a", 0.1585, 0.1251, 0.1171], ["S", "1a", 0.2345, 0.1931, 0.3222]], "relaxed_in": "r²SCAN+rVV10", "starting_structure": "a measured one from the Crystallography Open Database"}, "values": {"mean_charges_e": {"C": 0.04, "H": 0.06, "O": -1.28, "N": -1.36, "S": 3.16}, "charges_of_unlike_sites_e": {"C1": 0.35, "C2": 1.62, "C3": -0.02, "C4": -0.03, "C5": 0.0, "C6": -0.04, "C7": 0.47, "C8": -0.02, "C9": -0.02, "C10": -0.03, "C11": -0.04, "C12": 0.38, "C13": -0.03, "C14": -0.21, "C15": -0.04, "C16": -0.02, "C17": -0.03, "C18": -0.03, "C19": -0.01, "C20": -0.04, "C21": -0.01, "C22": -0.02, "C23": -0.05, "C24": -0.03, "C25": -0.05, "C26": -0.04, "C27": -0.04, "C28": -0.04, "C29": -0.03, "C30": -0.05, "C31": -0.04, "C32": -0.04, "C33": -0.06, "C34": -0.03, "C35": -0.04, "C36": -0.05, "C37": -0.04, "C38": -0.01, "C39": -0.03, "H1": 0.06, "H2": 0.07, "H3": 0.09, "H4": 0.07, "H5": 0.05, "H6": 0.05, "H7": 0.04, "H8": 0.07, "H9": 0.04, "H10": 0.06, "H11": 0.06, "H12": 0.02, "H13": 0.05, "H14": 0.09, "H15": 0.05, "H16": 0.04, "H17": 0.02, "H18": 0.08, "H19": 0.04, "H20": 0.07, "H21": 0.05, "H22": 0.04, "H23": 0.07, "H24": 0.05, "H25": 0.05, "H26": 0.04, "H27": 0.09, "H28": 0.08, "H29": 0.07, "H30": 0.06, "H31": 0.06, "O1": -1.38, "O2": -1.14, "O3": -1.38, "O4": -1.21}, "mean_basin_volumes_Å3": {"C": 10.7, "H": 6.8, "O": 16.8, "N": 10.8, "S": 5.6}}, "ground_state": {"method": "r²SCAN+rVV10", "program": "our DFT code", "energy_above_hull_meV_per_atom": 208, "magnetic_order": "none"}, "notes_on_the_results": {"notes": ["The basins leave out 4% of the cell, where the density is under 0.001 electrons per bohr³."]}, "run_times": {"this_property": ["Our DFT code, r²SCAN+rVV10 single point with Bader charges (76 atoms, 4×4×4 k-mesh): 55 s on 16 vCPUs (AMD EPYC)."]}}